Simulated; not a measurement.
{"formula": "Sc3CuZn2", "space_group": "Cmmm", "property": "optical response and colour of a metal", "method": {"name": "r²SCAN", "program": "dft", "known_error": "In our tests on 21 metals, its reflectance near 633 nm missed the measured one by 4 percentage points in the median, but by 19 to 28 in copper, TiN and AuAl₂, and in an earlier test by 38 in VN."}, "notes": ["The spectrum is that of independent particles, without local fields or spin–orbit coupling. The free electrons' damping isn't calculated, but taken as 0.1 eV. The transitions between bands are smeared by 0.1 eV, and their lifetimes, which would smooth peaks and dips, are left out.", "A reflectance is a flat surface's at normal incidence, and the colour is that of its mirror reflection in daylight. They and ε are means over polarisations. The film is free-standing and has that mean ε, and the sunlight is AM1.5G. The sphere is far smaller than the wavelength, and a value for a range is a mean over photon energy.", "The lowest plasmon is taken as the first energy at which ε₁ rises through zero with an ε₂ under 2, or under 5 if that zero is sharp. The strongest peak of energy loss can lie far higher. Over 8 eV ε₁ often grazes zero, so the plasmon can be many eV wide, and another zero could have counted. Its energy hasn't been tested against measurement."], "structure": {"cell": {"a": 4.675, "b": 13.994, "c": 3.296}, "sites": [["Sc", "2a", 0, 0, 0], ["Sc", "4i", 0, 0.3382, 0], ["Cu", "2c", 0.5, 0, 0.5], ["Zn", "4j", 0, 0.1704, 0.5]], "relaxed_in": "r²SCAN", "starting_structure": "a calculated one from the Alexandria database"}, "values": {"unscreened_plasma_energy_of_free_electrons_eV": 4.75, "least_unscreened_plasma_energy_over_polarisations_eV": 4.68, "polarisation_of_plasmon_and_onset": "none, as they are those of the mean ε", "lowest_plasmon_eV": 13.17, "interband_onset_eV": null, "reflectance_percent": {"450 nm": 43, "550 nm": 44, "633 nm": 45, "650 nm": 46}, "permittivity_at_633_nm": {"ε1": 1.1, "ε2": 13}, "interband_ε2": {"0.5 eV": 24, "0.75 eV": 9.5, "1 eV": 7.2, "1.25 eV": 12, "1.5 eV": 14, "2 eV": 13, "3 eV": 11, "5 eV": 8.6}, "colour_CIELAB": {"L*": 72, "a*": 1, "b*": 1, "C*": 1}, "sunlight_absorbed_by_an_opaque_piece_percent": 48, "daylight_through_a_10_nm_film_percent": 34, "width_of_hyperbolic_range_eV": 0.0, "absorption_of_a_small_sphere_in_water_um2_per_um3": {"400 to 700 nm": 19, "700 to 1350 nm": 9.7}, "mean_interband_ε2_from_800_to_2500_nm": 12}, "ground_state": {"method": "r²SCAN", "program": "dft", "energy_above_hull_meV_per_atom": 5, "magnetic_order": "none"}, "notes_on_the_results": {"notes": ["The free electrons' plasma energy is 4.75 eV (4.7 along a, 4.7 along b and 4.9 along c). The mean ε₁ first rises through zero at 1.31 eV, but with an ε₂ of 14 that is too damped to count as a plasmon. The lowest zero that is sharp, or has little loss, is the plasmon at 13.17 eV.", "Up to 8 eV, the mean ε₂ of the transitions between bands has local peaks of 14 at 1.6 eV and 10 at 6.1 eV. It is already over 1 at 0.3 eV, the lowest energy that is looked at, so no onset is given. A clear window, in which it stays under 1 just above the plasmon, is looked for only where the plasmon lies under 5 eV.", "The absorption of a small sphere of it in water has no strong, clear peak between 0.5 and 5 eV, but rises to 53 μm² per μm³ by 5 eV. The sphere's plasmon needs ε₁ near −3.5 and a small ε₂.", "From 2.89 eV to 3.26 eV, ε₁ is negative for one polarisation and positive for another, and that is the widest of several such stretches. But to count as hyperbolic it has to be larger in size than ε₂ in both, and no such range is 0.05 eV wide. Within that stretch it comes nearest at 3.16 eV, where ε is −0.05 + 9.1i along a, −0.54 + 9.9i along b and 0.59 + 9.5i along c."]}, "run_times": {"this_property": ["r²SCAN single point with independent-particle optics (6 atoms, 560 k-points, 140-point k-mesh for the optics, 88 bands, k·p interpolation between the k-points): 47 s on 4 vCPUs (AMD EPYC)."]}}